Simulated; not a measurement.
{"formula": "Ti2Fe3Sn", "space_group": "P6_3/mmc", "property": "orbital make-up of the electronic states", "method": {"name": "r²SCAN, with Löwdin's projections of the states", "program": "our DFT code", "known_error": "In our tests on 61 crystals, our DFT code and VASP agreed within 0.05 eV on a centre and 1 point on a share nine times in ten, but another choice of orbitals often changes a share by 10 to 60% of itself, and typically moves a centre by 0.1 eV, or by 0.3 for an early metal's d and 0.7 for a metal's p."}, "notes": ["Our DFT code projects the states on free atoms' orbitals, made orthogonal by Löwdin's method, and our own script averages over energy, so counts and shares are approximate.", "A shell's centre is the mean energy of the middle 80% of its filled states, over all its element's atoms, and its marks are the means around their 10% and 90% points. Its count includes its share of the bonds, so a formally empty shell has one too.", "Energies are from the Fermi level, and states are counted down to −12 eV, or −17 for Ti 3d, Sn 5s and Sn 5p. A shell may have gaps between its marks, so its centre is a mean and needn't be a level. Weight in a distant band can pull a mark far out, and the centre too.", "Densities of states are of both spins, and are converged to about 5%, except beside narrow peaks and in dips. Those at the Fermi level are averaged over about 0.1 eV, so beside a steep edge they take in its tail.", "The rest of the states lies in shells that aren't named, such as most elements' outer s, or in no orbital, as between the atoms. Most metals' empty p shells aren't projected on, so their neighbours' counts and shares take in part of that weight.", "These states are calculated without spin–orbit coupling, which would split Sn 5p.", "The remaining notes are on the crystal's structure and ground state.", "r²SCAN puts the magnetic metals Cr, Fe and Co too low in energy beside many of their compounds, so one that has been made can seem unstable, most of all where that element is among its competing phases.", "r²SCAN can give a metal moments that are too large, or that the real one lacks, and can choose the wrong order."], "structure": {"cell": {"a": 4.953, "c": 8.426}, "sites": [["Ti", "4f", "1/3", "2/3", 0.0696], ["Fe", "6h", 0.8246, 0.6492, 0.25], ["Sn", "2a", 0, 0, 0]], "relaxed_in": "r²SCAN", "starting_structure": "a guess, made by putting other elements into a known structure and scaling its cell"}, "values": {"filled_shells": {"Ti 3d": {"electrons_per_atom": 2.9, "centre_eV": -1.8, "lower_mark_eV": -4.1, "upper_mark_eV": -0.5}, "Fe 3d": {"electrons_per_atom": 6.8, "centre_eV": -2.59, "lower_mark_eV": -4.3, "upper_mark_eV": -0.9}, "Sn 5s": {"electrons_per_atom": 1.4, "centre_eV": -8.77, "lower_mark_eV": -9.9, "upper_mark_eV": -3.8}, "Sn 5p": {"electrons_per_atom": 3.4, "centre_eV": -3.78, "lower_mark_eV": -5.9, "upper_mark_eV": -1.1}}, "states_at_the_fermi_level_per_eV_per_atom": 0.46, "mean_states_per_eV_per_atom_in_ranges_from_the_fermi_level": {"−1.5 to 0 eV": 0.88, "−0.3 to 0 eV": 0.4, "0 to 0.3 eV": 0.48, "0 to 1.5 eV": 1.05}, "shares_at_the_fermi_level_percent": {"Ti 3d": 44, "Fe 3d": 32, "Sn 5p": 8, "Sn 5s": 1, "the rest": 15}, "states_at_the_fermi_level_per_eV_per_atom_of_its_element": {"Ti 3d": 0.62, "Fe 3d": 0.3, "Sn 5s": 0.02, "Sn 5p": 0.21}}, "ground_state": {"method": "r²SCAN", "program": "our DFT code", "energy_above_hull_meV_per_atom": 55, "magnetic_order": "ferrimagnetic"}, "notes_on_the_results": {"notes": ["Within 1.5 eV of the Fermi level the density of states, per eV and atom and averaged over about 0.1 eV, is highest (1.75) at +0.90 eV. Within 1.5 eV of the Fermi level it is lowest (0.38) at −0.15 eV."]}, "run_times": {"this_property": ["Our DFT code, r²SCAN single point with density of states (12 atoms, 320 k-points, 1,800-point k-mesh for the density of states, spin-polarised): 36 s on 16 vCPUs (AMD EPYC)."]}}